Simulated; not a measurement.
{"material": "amorphous SiO₂/largely crystalline HfO₂ with an oxide layer of 75% Ga and 25% Te", "family": "dipole layers between amorphous silica and largely crystalline hafnia", "design": {"dopant": "Te", "codopant": "Ga", "share": 75}, "added_cations_1e14_per_cm2": {"Ga": 5.44, "Te": 1.81}, "method": "Learned potentials made this structure. NEP89 quenched the two films, and PET-MAD relaxed them, and then, with every mass set to 25 u, melted the middle of the stack at 5000 K, held it at 3200 K for 4.5 ps, cooled it to 1400 K in 9 ps and then to 100 K, and relaxed it. r²SCAN at 500 eV (PAW, Γ point, dipole correction) then relaxed it for up to 12 steps, towards 0.12 eV/Å. Atoms tagged 0 stayed where the potentials put them, and those tagged 2 moved as one body. The undoped stacks' and crystalline oxides' values were calculated beforehand in the DFT code, with the same PAW files. A threshold shift is the vacuum step of a blank, which is the same stack with a layer of HfO₂, less this stack's.", "check_against_measurements": "This method missed its check: for six elements, differences between mean shifts were 0.32 V off, where 0.25 was allowed and predicting no change gives 0.44. That supports a large change's direction, and not its size. The other quantities are unchecked. No measured shift was compared for Ga. No measured shift was compared for Te.", "limits": "There is no silicon channel, gate metal or fixed charge, and the layer was put at the interface by hand. The potentials have no explicit long-range electrostatics. PET-MAD's energies favour large dipoles more than r²SCAN's do, so it probably exaggerates differences between layers. The slab's free faces can set its gap. The melt's height is fixed by an assumed volume for each oxide, which the added thickness mostly repeats.", "note": "This is one small glass. Its step scatters from glass to glass by 0.6 to 1.2 V, depending on the layer, so only the mean of many is a prediction. A state's shares are as the DFT code divides it among the atoms, and another division would give other shares.", "zero_of_the_shifts": "The blank only adds HfO₂ to HfO₂, which should shift nothing, yet its vacuum step lies 0.26 ± 0.05 V from that of the stack with no layer, for an unknown cause. So the zero of these shifts is unsure by about that much, and those from the blank were mostly more negative than the measured ones. This layer's mean shift is negative from the blank and positive from the stack with no layer, so the calculation doesn't show which way it moves a threshold.", "threshold_shift_of_all_cells_V": {"mean": -0.071, "standard_error": 0.067, "cells": 128, "mean_from_the_stack_with_no_layer": 0.193}, "r2SCAN": {"vacuum_step_hafnia_less_silica_eV": -1.279, "slab_gap_eV": 3.707, "highest_filled_state_shares": {"O": 0.75, "Si": 0.0, "Hf": 0.04, "Te": 0.2, "Ga": 0.0}, "lowest_empty_state_shares": {"O": 0.45, "Si": 0.03, "Hf": 0.08, "Te": 0.39, "Ga": 0.05}, "threshold_shift_V": 0.012, "largest_force_left_eV_per_angstrom": 0.11, "dopants": {"Ga": {"effective_coordination_number": 3.97, "oxygen_bond_angstrom": 1.854, "share_of_its_oxygens_on_Si": 0.61, "share_of_its_oxygens_on_Hf": 0.52}, "Te": {"effective_coordination_number": 3.63, "oxygen_bond_angstrom": 1.97, "share_of_its_oxygens_on_Si": 0.0, "share_of_its_oxygens_on_Hf": 0.88}}, "Si_O_Si_bridges": 39, "oxygens_on_one_Si": 18, "O_O_bonds": 0}, "structure_from_the_learned_potentials": {"cell_angstrom": [10.5, 10.5, 29.0], "elements": "O O Si O O O O O O Si Si O Si Si Si O O O Si O O O Si O O O Si Si O O Si O O O Si O Si O O Si O O O O O Si O Si O Si Si O O Si Si Si O O O O O Si O O O O Si Si O O O O Hf O O Hf Hf O O Hf O O O Hf O O O O O O O O O Hf O O O Hf Hf O O Hf O Hf O O Hf O Hf O Hf O O O Hf O Hf Hf O O O O O Hf Hf O Hf Hf Hf Hf O O O O O O Hf O O O O Hf O O Te Te Ga O Ga O O O Ga Ga O O Ga O O O Ga O O O O", "tags": "011110111000001011111011111000010110111000100010011000110110111011010101211221211111222112112222112221111222212121111222221121121111112211222222111111111111111111111", "positions_angstrom": [[4.499, 5.243, 8.085], [2.229, 2.684, 9.491], [7.875, 3.471, 14.944], [2.518, 3.827, 16.288], [3.125, 8.209, 12.14], [5.368, 9.921, 7.914], [4.888, 7.02, 10.039], [9.597, 0.67, 10.695], [2.31, 6.91, 9.511], [0.792, 3.009, 8.735], [7.914, 2.068, 6.461], [8.447, 5.785, 8.594], [2.76, 0.124, 5.72], [0.438, 2.083, 5.95], [8.684, 6.558, 9.958], [2.792, 8.955, 5.307], [1.164, 7.621, 13.978], [10.12, 7.207, 9.588], [1.0, 7.331, 10.42], [8.742, 5.612, 11.253], [0.74, 8.943, 10.882], [0.823, 3.657, 5.566], [3.875, 9.449, 11.394], [6.096, 0.762, 9.904], [8.662, 9.116, 12.034], [7.636, 2.655, 10.661], [3.304, 3.272, 10.564], [3.788, 9.513, 8.108], [1.086, 4.467, 8.016], [6.609, 2.054, 5.456], [2.963, 7.455, 6.138], [5.564, 9.061, 11.585], [4.731, 3.863, 5.83], [4.844, 2.739, 10.764], [3.74, 6.058, 9.399], [4.02, 1.155, 5.302], [2.799, 7.486, 13.612], [0.106, 10.203, 13.08], [6.31, 6.695, 12.371], [8.201, 5.135, 7.137], [9.337, 1.757, 5.708], [6.716, 5.608, 6.568], [9.827, 2.832, 12.138], [8.079, 3.522, 7.165], [2.84, 0.066, 7.34], [6.01, 0.874, 8.33], [7.43, 7.622, 10.125], [5.057, 2.26, 5.988], [9.622, 5.495, 6.367], [9.218, 2.28, 10.802], [6.232, 1.925, 11.024], [3.342, 8.028, 7.615], [1.396, 0.926, 5.26], [5.08, 5.308, 6.555], [3.041, 1.708, 13.003], [7.268, 6.014, 16.603], [7.493, 1.018, 7.651], [2.562, 2.883, 11.96], [5.96, 6.458, 15.795], [1.676, 6.366, 6.155], [3.456, 4.846, 10.416], [6.083, 7.508, 11.014], [9.954, 3.023, 9.574], [4.261, 6.503, 5.757], [3.57, 9.6, 9.794], [3.822, 8.223, 14.615], [0.707, 5.04, 6.504], [10.084, 9.883, 11.558], [0.707, 1.94, 7.532], [1.023, 6.281, 11.627], [5.08, 1.998, 7.601], [6.395, 1.169, 12.433], [9.101, 4.736, 22.201], [2.112, 10.199, 20.078], [5.713, 7.564, 19.662], [3.85, 2.149, 23.306], [7.35, 2.15, 23.308], [6.958, 2.649, 18.791], [5.599, 6.098, 23.681], [2.034, 8.822, 18.255], [3.431, 0.057, 17.906], [5.568, 0.158, 19.991], [5.248, 9.517, 16.261], [9.66, 8.822, 14.173], [0.346, 8.873, 21.925], [9.102, 3.294, 23.73], [3.849, 8.872, 21.922], [4.083, 5.092, 18.154], [9.046, 10.2, 20.041], [3.854, 6.15, 21.723], [7.046, 2.323, 15.764], [3.133, 5.89, 13.759], [7.344, 8.871, 21.923], [9.094, 9.985, 22.208], [7.348, 6.152, 21.723], [9.095, 0.85, 23.68], [0.405, 4.496, 18.276], [0.387, 6.232, 19.552], [5.597, 9.988, 22.211], [7.354, 3.622, 21.914], [2.099, 3.292, 23.724], [0.281, 0.945, 19.582], [9.048, 5.017, 20.016], [2.451, 3.845, 18.28], [9.072, 7.527, 19.683], [0.35, 6.153, 21.721], [5.602, 4.738, 22.199], [5.598, 0.853, 23.687], [0.346, 7.395, 23.311], [0.364, 10.028, 18.221], [3.848, 7.396, 23.311], [2.162, 4.997, 20.022], [9.094, 8.54, 23.735], [9.612, 9.51, 16.017], [3.98, 6.531, 19.559], [5.655, 4.995, 20.178], [9.247, 8.778, 18.057], [0.348, 2.149, 23.305], [2.098, 6.096, 23.677], [3.852, 3.62, 21.913], [2.098, 0.85, 23.678], [0.346, 0.901, 21.721], [8.091, 7.276, 17.196], [7.389, 0.873, 19.56], [7.344, 7.396, 23.312], [8.132, 4.828, 15.872], [2.768, 4.052, 14.41], [2.098, 9.984, 22.206], [8.385, 0.795, 16.083], [7.315, 6.467, 19.684], [6.851, 5.275, 18.02], [7.746, 10.356, 17.773], [1.849, 2.156, 19.259], [0.44, 7.5, 17.918], [3.856, 0.901, 21.724], [2.098, 8.539, 23.734], [3.716, 1.01, 19.624], [2.132, 9.331, 16.192], [7.345, 0.902, 21.724], [0.35, 3.622, 21.911], [5.595, 8.543, 23.74], [2.102, 4.736, 22.199], [9.098, 6.098, 23.679], [5.6, 3.296, 23.726], [9.079, 3.538, 18.396], [3.626, 10.429, 15.964], [5.594, 3.935, 18.648], [2.14, 7.48, 19.806], [7.128, 10.052, 12.658], [3.68, 7.646, 17.733], [4.229, 2.668, 18.672], [9.276, 2.347, 19.908], [4.715, 7.71, 16.182], [7.791, 5.732, 12.801], [9.646, 1.798, 17.497], [9.14, 6.794, 13.754], [0.296, 6.06, 13.242], [9.25, 2.484, 14.868], [0.788, 4.426, 13.961], [7.451, 4.1, 13.535], [0.129, 2.67, 13.683], [3.503, 0.322, 12.254], [1.725, 1.812, 14.015], [7.869, 10.006, 14.352], [4.08, 2.538, 13.925]]}, "structure_after_r2SCAN": {"cell_angstrom": [10.5, 10.5, 29.0], "elements": "O O Si O O O O O O Si Si O Si Si Si O O O Si O O O Si O O O Si Si O O Si O O O Si O Si O O Si O O O O O Si O Si O Si Si O O Si Si Si O O O O O Si O O O O Si Si O O O O Hf O O Hf Hf O O Hf O O O Hf O O O O O O O O O Hf O O O Hf Hf O O Hf O Hf O O Hf O Hf O Hf O O O Hf O Hf Hf O O O O O Hf Hf O Hf Hf Hf Hf O O O O O O Hf O O O O Hf O O Te Te Ga O Ga O O O Ga Ga O O Ga O O O Ga O O O O", "tags": "011110111000001011111011111000010110111000100010011000110110111011010101211221211111222112112222112221111222212121111222221121121111112211222222111111111111111111111", "positions_angstrom": [[4.499, 5.243, 8.085], [2.242, 2.677, 9.465], [8.011, 3.443, 14.952], [2.673, 3.799, 16.285], [3.182, 8.211, 12.162], [5.368, 9.921, 7.914], [4.92, 6.984, 10.071], [9.625, 0.665, 10.709], [2.345, 6.898, 9.526], [0.792, 3.009, 8.735], [7.914, 2.068, 6.461], [8.447, 5.785, 8.594], [2.76, 0.124, 5.72], [0.438, 2.083, 5.95], [8.707, 6.531, 9.968], [2.792, 8.955, 5.307], [1.259, 7.616, 14.0], [10.145, 7.176, 9.61], [1.031, 7.318, 10.426], [8.759, 5.564, 11.245], [0.782, 8.935, 10.857], [0.823, 3.657, 5.566], [3.935, 9.436, 11.394], [6.122, 0.758, 9.901], [8.74, 9.092, 12.049], [7.665, 2.639, 10.695], [3.325, 3.244, 10.541], [3.788, 9.513, 8.108], [1.086, 4.467, 8.016], [6.609, 2.054, 5.456], [2.963, 7.455, 6.138], [5.609, 9.036, 11.582], [4.731, 3.863, 5.83], [4.871, 2.72, 10.76], [3.767, 6.039, 9.415], [4.02, 1.155, 5.302], [2.892, 7.483, 13.631], [0.192, 10.199, 13.062], [6.362, 6.678, 12.397], [8.201, 5.135, 7.137], [9.337, 1.757, 5.708], [6.716, 5.608, 6.568], [9.878, 2.814, 12.16], [8.079, 3.522, 7.165], [2.84, 0.066, 7.34], [6.01, 0.874, 8.33], [7.466, 7.606, 10.15], [5.057, 2.26, 5.988], [9.622, 5.495, 6.367], [9.248, 2.276, 10.825], [6.259, 1.906, 11.03], [3.342, 8.028, 7.615], [1.396, 0.926, 5.26], [5.08, 5.308, 6.555], [3.129, 1.701, 12.992], [7.453, 5.974, 16.578], [7.493, 1.018, 7.651], [2.586, 2.827, 11.927], [6.158, 6.418, 15.74], [1.676, 6.366, 6.155], [3.48, 4.818, 10.42], [6.119, 7.481, 11.036], [9.967, 3.02, 9.588], [4.261, 6.503, 5.757], [3.596, 9.588, 9.798], [3.952, 8.21, 14.621], [0.707, 5.04, 6.504], [10.142, 9.875, 11.55], [0.707, 1.94, 7.532], [1.065, 6.292, 11.65], [5.08, 1.998, 7.601], [6.428, 1.126, 12.428], [9.307, 4.719, 22.173], [2.313, 10.156, 20.038], [5.903, 7.517, 19.642], [4.056, 2.132, 23.279], [7.556, 2.133, 23.281], [7.157, 2.617, 18.8], [5.805, 6.081, 23.654], [2.214, 8.774, 18.226], [3.639, 0.002, 17.842], [5.776, 0.115, 19.973], [5.431, 9.441, 16.236], [9.77, 8.795, 14.155], [0.552, 8.855, 21.897], [9.308, 3.277, 23.703], [4.055, 8.854, 21.894], [4.278, 5.038, 18.126], [9.25, 10.178, 20.015], [4.06, 6.133, 21.695], [7.186, 2.307, 15.791], [3.221, 5.891, 13.778], [7.55, 8.853, 21.896], [9.3, 9.967, 22.18], [7.554, 6.135, 21.695], [9.301, 0.833, 23.653], [0.604, 4.436, 18.289], [0.579, 6.204, 19.53], [5.803, 9.971, 22.183], [7.56, 3.604, 21.887], [2.305, 3.274, 23.696], [0.479, 0.906, 19.544], [9.242, 4.986, 19.991], [2.656, 3.791, 18.281], [9.265, 7.503, 19.671], [0.556, 6.135, 21.694], [5.808, 4.721, 22.172], [5.804, 0.836, 23.66], [0.552, 7.378, 23.283], [0.549, 9.974, 18.195], [4.054, 7.379, 23.283], [2.38, 4.965, 19.996], [9.3, 8.523, 23.708], [9.74, 9.473, 15.997], [4.175, 6.486, 19.534], [5.859, 4.955, 20.143], [9.425, 8.749, 18.052], [0.554, 2.131, 23.277], [2.304, 6.079, 23.65], [4.058, 3.603, 21.885], [2.304, 0.832, 23.65], [0.552, 0.884, 21.694], [8.255, 7.231, 17.214], [7.583, 0.845, 19.55], [7.55, 7.378, 23.284], [8.327, 4.81, 15.838], [2.876, 4.038, 14.415], [2.304, 9.966, 22.178], [8.523, 0.762, 16.073], [7.511, 6.427, 19.647], [7.021, 5.232, 17.98], [7.919, 10.327, 17.763], [2.065, 2.093, 19.23], [0.614, 7.451, 17.895], [4.062, 0.884, 21.696], [2.304, 8.522, 23.706], [3.922, 0.942, 19.578], [2.263, 9.293, 16.177], [7.551, 0.884, 21.697], [0.556, 3.604, 21.883], [5.801, 8.526, 23.712], [2.308, 4.718, 22.172], [9.304, 6.081, 23.652], [5.806, 3.279, 23.698], [9.294, 3.491, 18.388], [3.795, 10.312, 15.903], [5.792, 3.887, 18.611], [2.326, 7.442, 19.78], [7.216, 10.042, 12.667], [3.859, 7.58, 17.699], [4.433, 2.624, 18.686], [9.495, 2.331, 19.907], [4.905, 7.644, 16.163], [7.851, 5.708, 12.815], [9.842, 1.74, 17.519], [9.214, 6.774, 13.749], [0.388, 6.042, 13.277], [9.382, 2.457, 14.88], [0.891, 4.404, 13.969], [7.537, 4.065, 13.554], [0.24, 2.649, 13.673], [3.575, 0.307, 12.258], [1.84, 1.809, 14.035], [7.982, 10.022, 14.348], [4.189, 2.562, 13.858]]}, "run_times": ["melt and quench of 2 cells with the learned potential PET-MAD, 64 runs (165 atoms): 2,039 to 6,008 s each on 4 vCPUs (AMD EPYC, Intel Xeon).", "r²SCAN relaxation, 128 runs (165 atoms): 120 to 684 s each on 16 vCPUs (AMD EPYC, Intel Xeon).", "HSE06 single point, 4 runs (165 atoms): 611 to 783 s each on 16 vCPUs (AMD EPYC)."]}